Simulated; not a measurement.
{"formula": "SrCd2F6", "space_group": "P-31m", "property": "spin–orbit splittings at the band edges", "method": {"name": "r²SCAN with spin–orbit coupling", "program": "dft", "known_error": "In our tests on 11 semiconductors with no atom heavier than tellurium, r²SCAN's split-off energies were typically 5% under the measured ones (in Carrier and Wei, arXiv:cond-mat/0403409), while its gaps are usually too narrow, and its spin splittings have had only one test against measurement (Sakano et al., arXiv:1205.3005)."}, "notes": ["The bands, and so the gap, were made self-consistent with spin–orbit coupling, with no atom moved.", "The crystal has an inversion, which with time reversal keeps every level twofold, so no band's spins are split.", "Coordinates of k are in the reciprocal axes of the conventional cell.", "The remaining notes are on the crystal's structure and ground state.", "The gap of a halide in r²SCAN is typically 25 to 35% too narrow, by our tests."], "values": {"r²SCAN_gap_without_the_coupling_eV": 4.76, "r²SCAN_gap_with_the_coupling_eV": 4.75, "valence_top_at": "near k = (0.67, −0.33, 0.08)", "conduction_bottom_at": "Γ", "valence_spin_splitting_meV": 0, "valence_spin_splitting_coefficient_α_eV_Å": 0, "conduction_spin_splitting_meV": 0, "conduction_spin_splitting_coefficient_α_eV_Å": 0}, "structure": {"cell": {"a": 5.825, "c": 5.083}, "sites": [["Sr", "1a", 0, 0, 0], ["Cd", "2d", "1/3", "2/3", 0.5], ["F", "6k", 0.345, 0, 0.2718]], "relaxed_in": "r²SCAN", "starting_structure": "a calculated one from the Alexandria database"}, "ground_state": {"method": "r²SCAN", "program": "dft", "energy_above_hull_meV_per_atom": 77, "magnetic_order": "none"}, "notes_on_the_results": {"notes": ["Without the coupling, neither edge is a threefold level that lies clear of the other bands, so no split-off energy is given."]}, "run_times": {"this_property": ["r²SCAN+SOC single point with band energies (9 atoms, 80 k-points, with a search for the band edges over many further k-points): 8 s on 16 vCPUs (Intel Xeon)."]}}